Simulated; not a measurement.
{"material": "Fm-3m Al(100) on Pm-3m Sc₃InN(100)", "family": "joints between two conductors", "design": {"substrate": "Sc3InN", "film": "Al", "fit": 1}, "method": "One abrupt interface between two stoichiometric slabs in vacuum, at 0 K, with the film strained to the substrate. Indices are on the axes of each space group's standard setting. Each crystal was relaxed beforehand in r²SCAN+rVV10 in VASP. The learned potential PET-MAD ranked its faces and endings, and with D3 chose the arrangement, and but for magnetic metals and some other magnets set the film's thinning and inner displacements and each slab's far face, which DFT holds as they are. r²SCAN+rVV10 in our DFT code (PAW, 480 eV, dipole correction) relaxed up to 6 Å on each side of the interface, and the same atoms of each slab alone, for up to three pairs of endings. The values are those of the pair with the highest work of separation less the cost of its two cuts, which is the potential's less what the bare slabs gain in DFT.", "check_against_measurements": {"summary": "The works were compared with published values for 30 pairs. The 6 pairs of solid elements, whose values rest on estimated surface energies, were 0.27 J/m² off (root mean square), but the 24 of a metal on a carbide, nitride or boride, mostly measured as liquid drops and then raised by 28% (the median by which the solid metals' calculated surface energies exceed their liquids' measured surface tensions), were 1.3 J/m² too high on average, and their differences hardly beat predicting none (1.15 against 1.26 J/m²). The work functions of 41 faces, nearly all of elements, were 0.31 eV off, and 0.11 eV too low on average. Works between other compounds, and the distance, are unchecked. About a fifth of the library was added after this comparison: most of its magnets, ordered alloys and semimetals, every crystal of over 24 atoms, and those with Pr, Nd or a noble gas.", "properties": {"work of separation": {"bar": "missed, with an error in a change of 1.18 J/m², against a bar of 0.45 and 1.44 for predicting no change", "least_change_taken_as_resolved": "1.45 J/m²"}, "contact potential": {"bar": "missed, with an error in a change of 0.41 eV, against a bar of 0.30 and 0.82 for predicting no change", "least_change_taken_as_resolved": "0.45 eV"}}}, "warnings": ["Nothing tests how far the two crystals would react in time, or whether this interface could be grown. Other faces, endings or oxygen contents can give very different values."], "substrate": {"formula": "Sc3InN", "space_group": "Pm-3m", "lattice_lengths_A": [4.453, 4.453, 4.453], "face": "(100)", "cells_in_the_ending": 1, "outer_planes_before_relaxing": "Sc₂N, ScIn at 2.2 Å", "on_the_relaxed_bare_face": "each element's outermost atom lies at a depth of 0.0 Å for Sc, 0.1 Å for N and 2.3 Å for In", "bare_work_function_eV": 3.38}, "film": {"formula": "Al", "space_group": "Fm-3m", "lattice_lengths_A": [3.978, 3.978, 3.978], "face": "(100)", "cells_in_the_ending": 1, "outer_planes_before_relaxing": "Al, Al at 2.0 Å", "note": "The lattice lengths are the unstrained crystal's, and the bare levels the strained film's.", "bare_work_function_eV": 4.38}, "fit": "5 cells of Al(100) on 2 of Sc₃InN(100), with [031] along [011], in 39.7 Å² and 60 atoms; the film is strained by +0.1% and +0.1% in the plane and +0.0% along its normal", "values": {"work_of_separation_J_per_m2": 2.28, "shortest_distance_across_A": 2.05, "contact_potential_eV": 0.99}, "standard_errors": {}, "definitions": {"work_of_separation_J_per_m2": "The energy to part the interface into two relaxed slabs, with the film still strained.", "shortest_distance_across_A": "The shortest distance between an atom of the substrate and one of the film.", "contact_potential_eV": "The film's work function less the substrate's, on the bare faces that join."}, "search": ["the learned potential PET-MAD, with D3's dispersion, relaxed 32 placings of 2 pairs of endings, and has a work of separation of 2.51 J/m² for this one", "Sc₃InN ends, before relaxing and in one cell of its face, in Sc₂N, ScIn at 2.2 Å"], "other_endings": ["in the same DFT with Sc₃InN ending in ScIn, Sc₂N at 2.2 Å, which ranks 0.46 J/m² behind: contact potential +0.72 eV and work of separation 1.82 J/m², with a bare work function of 3.65 eV for Sc₃InN and Al–Sc nearest across (its joined cell's furthest atom, of Al, moved 0.38 Å)"], "bonding": "shortest distance across 2.05 Å (Al–N, the film's atom first); contacts within 1.17 times their covalent radii and 0.7 Å of both atoms' shortest: Al–N 2.5 per nm² at 2.05 Å, Al–Sc 20.2 per nm² at 2.83–3.06 Å", "structure": {"cell_A": [[4.453, 4.453, 0.0], [-4.453, 4.453, 0.0], [0.0, 0.0, 38.4]], "symbols": "Sc In Sc Sc N Sc In Sc Sc N Sc In Sc Sc N Sc In Sc Sc N Sc In Sc Sc N Sc In Sc Sc N Al Al Al Al Al Al Al Al Al Al Al Al Al Al Al Al Al Al Al Al Al Al Al Al Al Al Al Al Al Al", "substrate_atoms": 30, "positions_from_the_learned_potential_A": [[-2.22, 6.68, 7.36], [-0.0, 8.9, 7.45], [0.0, 2.22, 9.53], [-2.22, 4.45, 9.53], [-2.23, 6.68, 9.54], [-2.22, 6.68, 11.75], [0.0, 8.9, 11.79], [0.0, 2.23, 13.97], [-2.23, 4.45, 13.97], [-2.23, 6.68, 13.97], [-2.23, 6.68, 16.29], [4.45, 4.45, 16.13], [-0.05, 1.73, 18.62], [-1.73, 4.41, 18.62], [2.22, 2.23, 18.45], [-2.22, 2.23, 7.36], [-0.0, 4.45, 7.45], [0.0, 6.68, 9.53], [2.23, 4.45, 9.53], [2.23, 6.68, 9.54], [-2.22, 2.23, 11.75], [0.0, 4.45, 11.79], [-0.0, 6.68, 13.97], [2.23, 4.45, 13.97], [2.23, 6.68, 13.97], [-2.23, 2.23, 16.21], [-0.0, 4.45, 16.13], [0.06, 7.18, 18.62], [1.74, 4.51, 18.61], [-2.22, 2.23, 18.26], [1.34, 4.01, 31.04], [0.45, 5.8, 29.01], [1.34, 4.02, 27.0], [0.46, 5.77, 24.99], [1.35, 3.99, 22.99], [0.38, 5.76, 21.05], [-0.44, 7.58, 31.04], [3.12, 4.91, 29.01], [-0.44, 7.58, 27.0], [3.15, 4.92, 24.99], [-0.47, 7.56, 22.99], [3.15, 4.84, 21.05], [0.45, 1.34, 31.04], [-0.44, 3.13, 29.01], [0.45, 1.34, 27.0], [-0.46, 3.15, 24.99], [0.47, 1.36, 22.99], [-0.38, 3.15, 21.05], [-1.33, 4.91, 31.04], [2.23, 2.24, 29.01], [-1.33, 4.91, 27.0], [2.23, 2.24, 24.99], [-1.35, 4.93, 22.99], [2.23, 2.23, 20.49], [-2.22, 2.23, 31.04], [-3.11, 4.02, 29.01], [-2.22, 2.24, 27.0], [-3.14, 4.0, 24.99], [-2.22, 2.23, 22.99], [-3.15, 4.08, 21.05]], "relaxed_positions_A": [[-2.22, 6.68, 7.36], [-0.0, 8.9, 7.45], [0.0, 2.22, 9.53], [-2.22, 4.45, 9.53], [-2.23, 6.68, 9.54], [-2.22, 6.68, 11.75], [0.0, 8.9, 11.79], [0.0, 2.23, 13.97], [-2.23, 4.45, 13.97], [-2.23, 6.68, 13.97], [-2.23, 6.68, 16.29], [4.45, 4.45, 16.14], [-0.05, 1.75, 18.61], [-1.75, 4.4, 18.6], [2.23, 2.23, 18.48], [-2.22, 2.23, 7.36], [-0.0, 4.45, 7.45], [0.0, 6.68, 9.53], [2.23, 4.45, 9.53], [2.23, 6.68, 9.54], [-2.22, 2.23, 11.75], [0.0, 4.45, 11.79], [0.0, 6.68, 13.97], [2.23, 4.45, 13.97], [2.23, 6.68, 13.97], [-2.23, 2.23, 16.2], [0.0, 4.45, 16.14], [0.05, 7.16, 18.6], [1.75, 4.51, 18.6], [-2.23, 2.23, 18.25], [1.34, 4.01, 31.0], [0.45, 5.8, 28.97], [1.34, 4.01, 26.96], [0.45, 5.78, 24.98], [1.35, 3.99, 22.98], [0.4, 5.76, 21.04], [-0.44, 7.58, 31.0], [3.12, 4.91, 28.97], [-0.44, 7.58, 26.96], [3.14, 4.91, 24.98], [-0.47, 7.56, 22.98], [3.15, 4.86, 21.04], [0.45, 1.34, 31.0], [-0.44, 3.12, 28.97], [0.45, 1.34, 26.96], [-0.45, 3.14, 24.98], [0.47, 1.36, 22.98], [-0.4, 3.15, 21.04], [-1.33, 4.9, 31.0], [2.23, 2.23, 28.97], [-1.33, 4.91, 26.96], [2.23, 2.23, 24.97], [-1.35, 4.93, 22.98], [2.23, 2.23, 20.53], [-2.23, 2.23, 31.0], [-3.12, 4.01, 28.97], [-2.22, 2.23, 26.96], [-3.13, 4.01, 24.98], [-2.22, 2.23, 22.99], [-3.15, 4.06, 21.04]], "largest_force_eV_per_A": 0.029}, "run_times": ["structure search with the learned potential PET-MAD and D3 (60 atoms): 65 s on 16 vCPUs (Intel Xeon).", "r²SCAN+rVV10 relaxation of a slab in our DFT code, 5 runs (30 to 60 atoms): 22 to 99 s each on 16 vCPUs (AMD EPYC).", "r²SCAN+rVV10 single point of a slab in our DFT code, 5 runs (30 to 60 atoms): 14 to 69 s each on 16 vCPUs (AMD EPYC, Intel Xeon)."]}